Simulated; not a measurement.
{"what": "Modifying a surface, as before an etch: added HBr, on a rearranged form of bare β-Si₃N₄(0001)", "coverage": "1 HBr molecule in the cell, which is 0.7 per nm², or 1/3 for each (1×1) cell of the unreconstructed face", "series": "The coverage changes, through 1, 2, 4, 7, 9 and 14 in the cell.", "method": "Plane-wave PAW DFT in our DFT code, with a smooth cutoff centred on 570 eV, a Γ-centred 2×2 mesh, a dipole correction, and Gaussian smearing of 0.02 eV, extrapolated to zero. Slabs and gases were relaxed in r²SCAN+rVV10. RPBE, rev-vdW-DF2 and HSE06 are single points on the r²SCAN+rVV10 structures and lattice, and of those only rev-vdW-DF2 has dispersion. The cell keeps the untreated lattice, so a modified layer can be strained. Energies have no zero-point, thermal or spin–orbit terms, and none is a barrier. Each slab's energy had a search for lower electronic states, spin-polarised ones included (a lighter one in HSE06). Each gas is the lowest of a few shapes, in each functional's own lowest spin, which needn't be the measured ground state.", "starting_surface": "H₁₈N₆₀Si₄₅, over 149.9 Å². The slab was cut from the bulk crystal, with five atomic planes. Its lowest layers are held at the bulk's places, and their cut bonds are capped with H. Its top was annealed with the learned potential PET-MAD-S 1.6, and r²SCAN+rVV10 then chose among several forms. This is the cleaved face, whose threefold Si and twofold N atoms have states in the gap. The crystal's own narrow channels run straight through the slab, to its held back. All that, and any count in its name, describes the surface as it was first made. A further search with nothing added, on learned potentials and then in DFT, found a rearranged form, which is the start here. Its energy against the first, in eV a cell, is -1.51 in r²SCAN+rVV10, -1.93 in RPBE and -1.71 in rev-vdW-DF2. Back bonds broken: 3 Si–N. New ones: 9 Si–N. Pairs of tetrahedra that share an edge, which may be unusually reactive: 9, against 0 at first. Atoms other than H, N, O, S and halogens that lie over 1.2 Å from the first places that they best match: 3 Si (up to 2.2 Å). A real surface needn't have this form.", "search": "Basin hopping with short anneals, on the learned potentials PET-MAD-XS and PET-MAD-S (1.6), which have no spin, tried 4,812 structures, with the added atoms on the surface, in its bonds and beneath it. The lowest from a search that began on the surface as it was first made was a start and a candidate too. The lowest structures with other added elements were also tried here, first on a learned potential. The surface's own atoms could move, but none was added or lost. A structure didn't count if a molecule had come off (but for a hydride that hydrogen bonds hold), if two like added atoms had bonded, if one lay among the held atoms, or if it stood over 6 Å above the starting top. DFT calculated 4 of them and relaxed 2, with PET-MAD-S choosing the optimiser's steps. The lowest in this cell needn't be the real surface's form, nor one that it can reach.", "known_errors": "This surface's values haven't been checked against measurements. On elemental metals, r²SCAN+rVV10 overbound 14 measured adatoms by a mean 12% of their bonds (0.41 eV), and RPBE erred by 5%. Against nine measured enthalpies of reactions among main-group gases, the bare electronic energies were off by a mean 2% (0.16 eV) in r²SCAN+rVV10, 8% in RPBE, 5% in rev-vdW-DF2 and 2% in HSE06. Against four of tungsten's fluorides, which also lack spin–orbit coupling, r²SCAN+rVV10 overbound by a mean 7% (0.9 eV). Removal energies haven't been checked against measurements, and aren't etch rates. They can jump by several eV between coverages, with how well the hole heals. Of about 1,600 whose remaining atoms another calculation also reached, a fifth were over 10% lower with the rest in its lowest known form. RPBE's removal energies can be far below the others'. In one test each on Si, TiN and HfO₂, relaxing the slabs in RPBE at its own volume raised them by 1, 5 and 19% (up to 0.65 eV), which closed under a fifth of that difference. A second search, twice as hard and from another seed, ended over 0.05 eV a cell above or below the first in 3 of 78 plain overlayers, and in 33 of 76 rebuilt layers. Those 33 differed by a median 3% of the mean reaction energy (0.04 eV), and four by over 10%. On the same structures and one k-point, VASP differed from our DFT code by a mean 0.7% in both 173 reaction energies (0.01 eV) and 100 removal energies (0.03 eV).", "lowest_structure_in_r²SCAN+rVV10": "The added atoms lie on the surface, and break none of its back bonds. Still whole: 0 of the 1 HBr.", "reaction_energies_eV (negative is downhill)": [{"reaction": "HBr(g) → HBr(surface, split or whole)", "mean_from_the_starting_surface": {"r²SCAN+rVV10": -3.68, "RPBE": -2.94, "rev-vdW-DF2": -3.41, "HSE06": -3.47}, "methods_on_its_sign": "they agree"}], "the_modified_layer": {"about": "All in r²SCAN+rVV10, as means over each group. For the surface's own atoms, two numbers are the values before and after the modification. Bonds are judged by distance. A back bond joins two of the starting surface's atoms, other than H and terminal groups, and counts as broken once it's 25% longer or another atom has gone into it. ICOHP (more negative for a stronger covalent bond, and not a bond energy) and the bond order ICOBI come from our DFT code's own, still provisional projection, and compare only between bonds of the same elements. Bader's charges are left out where their basins are in doubt. Löwdin's depend on the projection, and show only trends.", "added_atoms": [{"atoms": "1 Br, bonded to 1 Si", "height_over_those_Å": 1.75, "Bader_charge_e": -0.72, "Löwdin_charge_e": -0.18, "Br–Si": {"length_Å": 2.213, "ICOHP_eV": -6.97, "ICOBI": 0.92}}, {"atoms": "1 H, bonded to 1 N", "height_over_those_Å": 0.81, "Bader_charge_e": 0.41, "Löwdin_charge_e": 0.35, "H–N": {"length_Å": 1.014, "ICOHP_eV": -8.59, "ICOBI": 0.85}}], "lowest_and_highest_added_atom_over_the_starting_top_Å": [0.82, 1.36], "mean_distance_to_the_nearest_like_added_atom_Å": {"H": 13.16, "Br": 13.16}, "the_surface's_atoms": [{"atoms": "1 N, bonded to 1 H of the added atoms", "rise_Å": 0.01, "Bader_charge_e": [-2.25, -1.98], "change_of_Löwdin_charge_e": 0.04, "back_bonds_an_atom": {"before": 2.0, "kept": 2.0}, "kept_back_bonds": {"to": "Si", "length_Å": [1.652, 1.75], "ICOHP_eV": [-10.5, -8.28], "ICOBI": [1.222, 0.869]}}, {"atoms": "1 Si, bonded to 1 Br of the added atoms", "rise_Å": 0.26, "Bader_charge_e": [3.05, 3.09], "change_of_Löwdin_charge_e": -0.13, "back_bonds_an_atom": {"before": 3.0, "kept": 3.0}, "kept_back_bonds": {"to": "N", "length_Å": [1.696, 1.767], "ICOHP_eV": [-9.23, -7.66], "ICOBI": [1.03, 0.795]}}], "broken_back_bonds_in_the_cell": 0}, "levels_eV": {"about": "The edges are the highest filled and lowest empty levels on the mesh, from the vacuum over the top face. The whole slab's are often states of its untreated back, so the upper half's take only levels with a third or more of their weight above about the starting slab's middle, and can jump by 1 eV or more as a level crosses that share. They are a thin slab's, which may be surface states, and aren't the bulk's ionisation energy or electron affinity.", "edges": {"r²SCAN+rVV10": {"before": {"whole_slab": [-6.38, -3.11], "upper_half": [-6.38, -3.11]}, "after": {"whole_slab": [-6.21, -2.95], "upper_half": [-6.21, -2.95]}}, "HSE06": {"before": {"whole_slab": [-6.97, -2.82], "upper_half": [-6.97, -2.82]}, "after": {"whole_slab": [-6.8, -2.67], "upper_half": [-6.8, -2.67]}}}, "rise_of_the_vacuum_level_over_the_held_atoms'_potential": {"r²SCAN+rVV10": -0.2, "RPBE": -0.2, "rev-vdW-DF2": -0.21, "HSE06": -0.2}}, "other_structures": {"others_that_r²SCAN+rVV10_relaxed_to_within_0.01_to_0.2_eV_a_cell": 0, "some_with_other_sites_or_bonds (which needn't be the next lowest)": [{"r²SCAN+rVV10_energy_above_this_one_eV_a_cell": 0.69, "added_atoms": "1 Br bonded to 1 Si; 1 H bonded to 1 N. Broken bonds of the surface's own: 2."}]}, "structure": {"about": "Relaxed in r²SCAN+rVV10, in Cartesian Å, and without its 60 deepest atoms.", "cell": [[13.158, 0.0, 0.0], [-6.579, 11.395, 0.0], [0.0, 0.0, 27.0]], "added": ["Br 6.73 0.87 10.85", "H 2.73 11.31 10.31"], "others": ["N 9.47 0.50 9.50", "N -3.74 8.07 9.49", "N 2.84 4.27 9.49", "Si 7.98 1.39 9.10", "N 5.92 5.52 9.03", "N -0.66 9.29 9.03", "N -0.64 1.71 9.02", "N 8.33 3.07 8.97", "N -4.82 10.68 8.96", "N 1.75 6.88 8.96", "Si -2.18 8.19 8.89", "Si 4.40 4.41 8.88", "Si 11.06 0.62 8.85", "Si 1.67 5.19 8.84", "Si -4.90 8.99 8.84", "N 5.53 10.66 8.72", "N -1.07 6.85 8.72", "N 5.51 3.09 8.68", "Si 6.99 4.20 8.61", "Si 0.41 7.99 8.60", "Si 0.44 0.41 8.60", "N -2.17 4.00 7.80", "N 4.42 7.81 7.79", "N 4.41 0.20 7.79", "Si -1.26 5.52 7.65", "Si 5.33 9.32 7.64", "Si 5.32 1.72 7.64", "N 0.41 4.91 7.62", "N 7.00 8.72 7.62", "N 6.98 1.13 7.62", "Si 9.26 3.64 7.58", "Si 2.70 7.47 7.57", "Si -1.20 10.13 7.57", "Si -3.87 11.26 7.57", "Si 5.37 6.33 7.56", "Si -1.21 2.55 7.55", "N 1.62 8.81 7.52", "N 8.20 5.00 7.51", "N 1.63 1.21 7.51", "N 10.74 1.32 7.32", "N -2.40 8.90 7.32", "N 4.17 5.12 7.31", "N 4.74 10.05 6.15", "N -1.84 6.24 6.15", "N 4.72 2.44 6.14", "Si 8.02 5.97 6.12", "Si 1.44 9.78 6.12", "Si 1.45 2.18 6.11", "N -0.25 10.08 6.10", "N 6.33 6.30 6.10", "N -0.25 2.49 6.10", "N 2.19 6.57 6.10", "N -4.39 10.36 6.10", "N 8.78 2.77 6.10", "Si 7.80 1.32 6.09", "N 2.23 11.30 6.09", "N 8.81 7.50 6.09", "N 2.23 3.71 6.08", "Si 1.23 5.11 6.07", "Si 3.92 4.00 6.07", "Si -2.66 7.80 6.07", "Si 10.48 0.21 6.07", "Si 7.81 8.90 6.06"]}, "beyond_DFT": {"method": "The RPA is exact exchange and the random-phase approximation's correlation on PBEsol's orbitals, in our DFT code, as single points without spin on the r²SCAN+rVV10 structures, and rSE adds renormalised single excitations. The slabs have one shifted k-point, or 2×2 where that needed a large correction, and 10 Å or more of vacuum, and the response a cutoff of 200 eV, with our DFT code's own corrections for the mesh and that cutoff. A 2×2 mesh moved three such energies by at most 2%, and six with large corrections by 1 to 22% (about 0.02 eV at most). 400 eV moved three on Si(100) by about 1%. These values haven't been checked against measurements.", "k_mesh": "1×1", "reaction": "HBr(g) → HBr(surface, split or whole)", "mean_from_the_starting_surface_eV": {"RPA": -3.53, "RPA+rSE": -3.49}}, "run_times": ["r²SCAN+rVV10 relaxation of the starting surface in our DFT code, with other functionals' single points, 2 runs (123 atoms): 472 to 1,099 s each on 16 vCPUs (AMD EPYC, Intel Xeon).", "r²SCAN+rVV10 relaxations of a gas in our DFT code, with other functionals' single points (2 atoms): 320 s on 8 vCPUs (AMD EPYC).", "relaxations with the treatment undone, on the learned potential PET-MAD-S (1.6): 49 s on 16 vCPUs (AMD EPYC 9755).", "HSE06 single points in our DFT code, from r²SCAN+rVV10's states, 2 runs (123 to 125 atoms): 32 to 34 s each on one H100.", "basin hopping on the learned potentials PET-MAD-XS and PET-MAD-S (1.6), 3 runs (125 atoms): 1,296 to 2,034 s each on 16 vCPUs (AMD EPYC).", "r²SCAN+rVV10 relaxations of a coverage's candidates in our DFT code, with other functionals' single points (125 atoms): 673 s on 16 vCPUs (AMD EPYC).", "relaxations with a learned potential, and not DFT (125 atoms): 1 s on one shared H100.", "a look for atoms to remove, on the learned potential PET-MAD-S (1.6): 2 s on 16 vCPUs (Intel Xeon).", "the RPA on PBEsol's orbitals, in our DFT code, 2 runs (123 to 125 atoms): 64 to 65 s each on one H100.", "the RPA on PBEsol's orbitals, in our DFT code (2 atoms): 13 s on one H200."]}